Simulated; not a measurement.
{"formula": "La6AuGe2", "space_group": "Immm", "property": "electric field gradients and quadrupole couplings", "method": {"name": "r²SCAN", "program": "dft", "known_error": "These runs use the DFT code's usual PAW data, as the ground state did."}, "notes": ["The gradients are for atoms at rest. Vzz is the tensor's principal value of largest size. A coupling is the size of eQVzz/h, for the isotope's tabulated quadrupole moment Q (Stone, IAEA, INDC(NDS)-0833, 2021). A site's number counts its element's sites in the structure's order.", "Spin–orbit coupling is left out, which can move the gradients at and beside Au. In our tests it moved some heavy elements' by next to nothing, and Bi's in Bi₂Se₃ by over half.", "The gradients are those of the magnetic state, whose order, uneven filling of the orbitals or slight distortion can give a site a gradient or an asymmetry that the structure's symmetry forbids. Where it makes a site's atoms differ, the largest is given. An NQR line leaves out the hyperfine field of that order, which would split it."], "caution": "Some of these results are doubtful; see the notes after them.", "values": {"sites": {"La1": {"Vzz_1e21_V_per_m2": 15.6, "asymmetry": 0.76, "isotope": "139La", "quadrupole_coupling_size_MHz": 77.9, "highest_NQR_line_MHz": 15.7}, "La2": {"Vzz_1e21_V_per_m2": -7.22, "asymmetry": 0.46, "isotope": "139La", "quadrupole_coupling_size_MHz": 35.9, "highest_NQR_line_MHz": 7.53}, "La3": {"Vzz_1e21_V_per_m2": -14.8, "asymmetry": 0.17, "isotope": "139La", "quadrupole_coupling_size_MHz": 73.8, "highest_NQR_line_MHz": 15.8}, "Au1": {"Vzz_1e21_V_per_m2": -10.6, "asymmetry": 0.29, "Vzz_axis": "along c", "isotope": "197Au", "quadrupole_coupling_size_MHz": 140, "highest_NQR_line_MHz": 71.2}, "Au2": {"Vzz_1e21_V_per_m2": 15.6, "asymmetry": 0.9, "Vzz_axis": "along c", "isotope": "197Au", "quadrupole_coupling_size_MHz": 206, "highest_NQR_line_MHz": 116}, "Ge1": {"Vzz_1e21_V_per_m2": 7.41, "asymmetry": 0.11, "isotope": "73Ge", "quadrupole_coupling_size_MHz": 35.1, "highest_NQR_line_MHz": 5.85}, "Ge2": {"Vzz_1e21_V_per_m2": -6.15, "asymmetry": 0.87, "isotope": "73Ge", "quadrupole_coupling_size_MHz": 29.1, "highest_NQR_line_MHz": 4.54}}}, "structure": {"cell": {"a": 10.154, "b": 10.504, "c": 10.484}, "sites": [["La", "8l", 0, 0.1899, 0.2603], ["La", "8m", 0.2997, 0, 0.3361], ["La", "8n", 0.2607, 0.1665, 0], ["Au", "2a", 0, 0, 0], ["Au", "2c", 0.5, 0.5, 0], ["Ge", "4g", 0, 0.3383, 0], ["Ge", "4j", 0.5, 0, 0.1196]], "relaxed_in": "r²SCAN", "starting_structure": "a calculated one from the Alexandria database"}, "ground_state": {"method": "r²SCAN", "program": "dft", "energy_above_hull_meV_per_atom": 90, "magnetic_order": "ferromagnetic", "kind_of_order_is_decided_in_this_method": false}, "notes_on_the_results": {"notes": ["By Löwdin's projections in the DFT code, Au1's d orbitals hold 9.59 electrons, and dxy + dx²−y² − (dxz + dyz)/2 − dz² is 0.00, with z along the axis of Vzz; Au2's d orbitals hold 9.55 electrons, and dxy + dx²−y² − (dxz + dyz)/2 − dz² is +0.05, with z along the axis of Vzz. These counts move charge from anions to cations, so they compare only between sites with like neighbours, and to about 0.03 electron. A positive imbalance makes Vzz more positive, but uneven p orbitals, which aren't counted, often outweigh it.", "The gradient at Au1 and Au2 is less sure than the known error says. Those of linear gold(I) were 11 to 38% too small, and those of square-planar gold(III) up to 1.9 mm/s off, most of all where the measured one is near zero.", "At La1, La2, La3, Ge1 and Ge2, a coarser mesh of k-points may change the gradient by up to a quarter, or by 0.04 × 10²¹ V/m² where it is small.", "Where the asymmetry is near 1, Vzz's sign and axis say little.", "The remaining notes are on the crystal's structure and ground state.", "The magnetic order is undecided, since a rougher run with opposed spins, which are slight within the atomic spheres, ended near or below parallel spins and wasn't followed up. DFT often gives a metal weak moments that the real one lacks, so this one's may not be real."]}, "run_times": {"this_property": ["r²SCAN single point with electric field gradients (18 atoms, 7×7×7 k-mesh, spin-polarised): 5.6 min on 16 vCPUs (Intel Xeon).", "r²SCAN single point with electric field gradients on a coarser k-mesh as a check (18 atoms, 192 k-points, spin-polarised): 5.2 min on 16 vCPUs (Intel Xeon).", "r²SCAN single point (18 atoms, 192 k-points, spin-polarised): 4.5 min on 16 vCPUs (Intel Xeon).", "Together these used 4.1 vCPU-hours."]}}